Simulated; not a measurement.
{"formula": "RbCrBr3", "space_group": "P-1", "property": "band gap", "method": {"name": "HSE06, without phonons or spin–orbit coupling", "program": "dft", "known_error": "In our tests on 44 magnetic insulators of 3d metals, HSE06 missed the measured gap, mostly an edge of absorption, by 0.7 eV on average, and was usually too wide."}, "notes": ["The least direct gap is taken within one spin.", "HSE06's band edges were sought on its k-mesh, at points where the ground state's bands lie at or near their edges, and where its own levels pointed to a narrower gap. So a place that symmetry doesn't fix is usually taken from those bands, and is only rough.", "Excitations within a partly filled d shell can absorb light far below this gap.", "Coordinates of k are in the reciprocal axes of the conventional cell.", "The remaining notes are on the crystal's structure and ground state.", "r²SCAN+U+rVV10 can choose the wrong magnetic order, or give one to a crystal that really has none.", "With a U, an order of the d orbitals can distort a crystal far more than it really does."], "structure": {"cell": {"a": 6.544, "b": 7.276, "c": 7.322, "alpha": 60.76, "beta": 88.94, "gamma": 85.82}, "sites": [["Rb", "2i", 0.2409, 0.67, 0.6607], ["Cr", "1a", 0, 0, 0], ["Cr", "1d", 0.5, 0, 0], ["Br", "2i", 0.2014, 0.1681, 0.6622], ["Br", "2i", 0.2309, 0.1636, 0.1559], ["Br", "2i", 0.3171, 0.6607, 0.1655]], "relaxed_in": "r²SCAN+U+rVV10 (U = 1 eV on Cr)", "starting_structure": "a guess, made by putting other elements into a known structure and scaling its cell"}, "values": {"band_gap_eV": 2.81, "gap_type": "between opposite spins", "valence_top_at": "zone-boundary point k = (0.5, 0, 0)", "conduction_bottom_at": "near k = (0.22, 0.48, 0.04)", "least_direct_gap_eV": 2.86, "least_direct_gap_at": "zone-boundary point k = (0, 0.5, 0)", "sizes_of_the_largest_moments_within_atomic_spheres_μB": {"Cr": 3.55}}, "ground_state": {"method": "r²SCAN+U+rVV10", "program": "dft", "energy_above_hull_meV_per_atom": 0, "band_gap_eV": 1.29, "magnetic_order": "ferrimagnetic"}, "notes_on_the_results": {"notes": ["The valence top is in the spin of the positive moments, and the conduction bottom in the other.", "The remaining notes are on the crystal's structure and ground state.", "The crystal's relaxation began in space group C2/m with 10 atoms in the primitive cell, and didn't keep that symmetry.", "Its opposed Cr moments are equal, as in an antiferromagnet, and it counts as ferrimagnetic only because no symmetry relates their sites."]}, "run_times": {"this_property": ["HSE06 single point with band energies (10 atoms, 36 k-points, bands at 10 k-points, spin-polarised): 31 s on 16 vCPUs (Intel Xeon)."]}}